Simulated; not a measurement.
{"formula": "La8Co2Ru", "space_group": "C2/m", "property": "magnetic ground state among collinear orders", "method": {"name": "r²SCAN", "program": "dft", "known_error": "On metals of V to Ni other than oxides and halides in our tests, it told rightly whether a magnet has a net moment or is an antiferromagnet in 82 of 96, made strong magnets' net moments 14% too large on average, and gave moments to 13 of 22 that have no magnetic order. Its competing phases and elements may have used any of our builds. Put on one zero, their energies agreed within 0.13 meV per atom in nine of ten, but about one magnetic run in fifty ended in another state."}, "notes": ["r²SCAN puts the magnetic metals Cr, Fe and Co too low in energy beside many of their compounds, so one that has been made can seem unstable, most of all where that element is among its competing phases."], "caution": "Some of these results are doubtful; see the notes after them.", "structure": {"cell": {"a": 12.428, "b": 8.678, "c": 6.567, "beta": 102.33}, "sites": [["La", "4i", 0.162, 0, 0.7843], ["La", "4i", 0.4078, 0, 0.24], ["La", "8j", 0.1266, 0.2133, 0.2859], ["Co", "4i", 0.3164, 0, 0.5905], ["Ru", "2a", 0, 0, 0]], "relaxed_in": "r²SCAN", "starting_structure": "a calculated one from the Alexandria database"}, "values": {"magnetic_order": "none", "kind_of_order_is_decided_in_this_method": true, "net_moment_μB_per_formula_unit": 0.0}, "ground_state": {"method": "r²SCAN", "program": "dft", "energy_above_hull_meV_per_atom": 89}, "notes_on_the_results": {"notes": ["The crystal's relaxation moved far from the starting structure.", "No lower state came from starting with parallel or opposed spins."]}}